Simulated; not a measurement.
{"formula": "Tl3InO3", "space_group": "P2_1/m", "property": "band gap under pressure", "method": {"name": "r²SCAN+rVV10, from cells of slightly less and more volume with the shape and atoms relaxed, at 0 K", "program": "dft", "known_error": "In our tests of r²SCAN on nine mostly stiff crystals without moments, the gap's dE/d ln V was on average 1.0 eV from the measured one and its dE/dP 7 meV per GPa, though a soft crystal's error per GPa can be many times that."}, "notes": ["Its molecules, chains or layers are only weakly bound to one another, so the modulus, and any slope per GPa, is rough.", "The slopes leave out spin–orbit coupling, which can change them.", "The remaining notes are on the crystal's structure and ground state.", "The gap of an oxide of Zn, Cd, In or tetravalent Sn in r²SCAN+rVV10 is often half the real one.", "With spin–orbit coupling a gap in r²SCAN+rVV10 is usually too narrow, so it needn't be nearer the real one than the gap without."], "caution": "Some of these results are doubtful; see the notes after them.", "structure": {"cell": {"a": 7.548, "b": 3.365, "c": 10.286, "beta": 91.41}, "sites": [["Tl", "2e", 0.1193, 0.25, 0.3588], ["Tl", "2e", 0.6237, 0.25, 0.8693], ["Tl", "2e", 0.6528, 0.25, 0.3566], ["In", "2e", 0.1186, 0.25, 0.894], ["O", "2e", 0.1112, 0.25, 0.6857], ["O", "2e", 0.0797, 0.25, 0.1045], ["O", "2e", 0.6926, 0.25, 0.0969]], "relaxed_in": "r²SCAN+rVV10", "starting_structure": "a calculated one from the Alexandria database"}, "values": {"gap_slope_with_pressure_meV_per_GPa": null, "gap_slope_with_log_volume_eV": null, "least_direct_gap_slope_with_log_volume_eV": null, "hydrostatic_bulk_modulus_GPa": 27.5}, "ground_state": {"method": "r²SCAN+rVV10", "program": "dft", "energy_above_hull_meV_per_atom": 0, "band_gap_eV": 1.15, "band_gap_with_spin_orbit_eV": 1.04, "magnetic_order": "none"}, "notes_on_the_results": {"notes": ["With 2% less and more volume (steps of 0.02 in ln V), and the shape and atoms relaxed, the pressure changes by +0.66 and −0.44 GPa, which is a bulk modulus of 27.5 GPa. Each 1% of volume changes a by 0.58%, b by 0.13% and c by 0.30%, and the angles too.", "The r²SCAN+rVV10 gap changes by −62 meV when squeezed and by +71 meV when stretched. Those make no single slope. The squeezed side alone gives a dE/d ln V of 3.08 eV and the stretched side 3.56, and neither counts as a result.", "The least direct gap changes by −22 meV when squeezed and by +40 meV when stretched. Those make no single slope. The squeezed side alone gives a dE/d ln V of 1.10 eV and the stretched side 2.00, and neither counts as a result.", "The remaining notes are on the crystal's structure and ground state.", "The crystal's relaxation moved far from the starting structure."]}, "run_times": {"this_property": ["r²SCAN+rVV10 relaxation in a fixed cell, 9 runs (14 atoms, 144 k-points): from 10 s (3 steps) to 25 s (5 steps) on 16 vCPUs (Intel Xeon), summing to 2.9 min.", "r²SCAN+rVV10 single point with band energies, 3 runs (14 atoms): from 8 s (48 k-points, bands at 45 k-points) to 10 s (36 k-points, bands at 44 k-points) on 16 vCPUs (Intel Xeon), summing to 26 s.", "Together these used 53 vCPU-minutes."]}}